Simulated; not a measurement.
{"formula": "LiVOsGe", "space_group": "F-43m", "property": "band gap", "method": {"name": "HSE06, without phonons or spin–orbit coupling, but for the values that name the coupling", "program": "dft", "known_error": "In our tests on 13 compounds of Ru, Rh or Os without moments, to which it gave under 2.3 eV, HSE06's gap was always wider than the measured one, by 0.35 eV on average."}, "notes": ["HSE06's band edges were sought on its k-mesh, at points where the ground state's bands lie at or near their edges, and where its own levels pointed to a narrower gap. So a place that symmetry doesn't fix is usually taken from those bands, and is only rough.", "The change that spin–orbit coupling makes to the gap is from HSE06 made self-consistent with it.", "Coordinates of k are in the reciprocal axes of the conventional cell."], "values": {"band_gap_eV": 0.84, "gap_type": "indirect", "valence_top_at": "L", "conduction_bottom_at": "near k = (0.6, 0.6, 0)", "least_direct_gap_eV": 1.51, "least_direct_gap_at": "near k = (0.8, 0.47, 0)", "band_gap_with_spin_orbit_eV": 0.64, "least_direct_gap_with_spin_orbit_eV": 1.24}, "structure": {"cell": {"a": 5.934}, "sites": [["Li", "4a", 0, 0, 0], ["V", "4c", 0.25, 0.25, 0.25], ["Os", "4b", 0.5, 0.5, 0.5], ["Ge", "4d", 0.75, 0.75, 0.75]], "relaxed_in": "r²SCAN", "starting_structure": "a calculated one from the Open Quantum Materials Database"}, "ground_state": {"method": "r²SCAN", "program": "dft", "energy_above_hull_meV_per_atom": 0, "band_gap_eV": 0.38, "band_gap_with_spin_orbit_eV": 0.32, "magnetic_order": "none"}, "run_times": {"this_property": ["HSE06 single point with band energies, 2 runs (4 atoms): 8 s (4×4×4 k-mesh, bands at 2 k-points) and 32 s (7×7×7 k-mesh, bands at 6 k-points) on 16 vCPUs (Intel Xeon).", "HSE06+SOC single point with band energies (4 atoms, 4×4×4 k-mesh, bands at 2 k-points): 31 s on 16 vCPUs (Intel Xeon).", "Together these used 19 vCPU-minutes."]}}